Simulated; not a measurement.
{"material": "amorphous Co₅₄Zr₂₀Fe₁₉B₇", "nominal_atomic_percent": {"B": 7.0, "Co": 54.0, "Fe": 19.0, "Zr": 20.0}, "how_its_cells_were_made": "The learned potential PET-OMat-S 1.0 cooled 4 melts of about 100 atoms (starting temperature 3300 to 3500 K) at 90 to 96 K/ps, with its pressure corrected to DFT's, to 45% of their starting temperature, and then to 300 K in a few ps. VASP, in r²SCAN at one k-point, with collinear spin from a ferromagnetic start, then relaxed each glass's atoms and volume at 0 K. So fast a quench leaves more disorder than a real glass has, and the composition may really crystallise or unmix.", "cell": "Number 4 of 4. One cell's values scatter about the glass's.", "atoms_in_the_cell": {"B": 7, "Co": 55, "Fe": 19, "Zr": 20}, "structure": {"method": "A learned potential's quench, relaxed in r²SCAN by VASP.", "cubic_cell_side_angstrom": 10.949, "positions_angstrom": {"B": [[4.62, 2.61, 1.82], [9.59, 7.15, 10.71], [2.71, 8.4, 10.22], [7.41, 0.99, 3.77], [10.68, 4.08, 9.19], [2.07, 2.82, 6.9], [6.57, 3.74, 6.37]], "Co": [[6.17, 10.11, 9.5], [10.4, 7.77, 3.86], [10.31, 5.1, 3.18], [1.84, 10.73, 1.85], [2.51, 1.95, 8.77], [6.17, 8.15, 0.42], [3.68, 1.52, 6.37], [9.51, 6.34, 5.76], [3.02, 3.84, 5.42], [9.27, 9.26, 5.83], [4.93, 7.42, 6.57], [10.91, 9.79, 7.73], [8.43, 9.69, 3.63], [4.12, 9.93, 10.62], [5.99, 1.9, 7.01], [10.37, 0.77, 0.38], [2.41, 6.74, 0.76], [6.28, 5.42, 3.3], [4.2, 0.52, 1.81], [7.81, 2.43, 5.48], [6.91, 5.86, 7.28], [8.41, 6.66, 3.46], [10.76, 6.59, 1.38], [5.08, 6.16, 1.4], [7.31, 3.74, 10.34], [6.4, 8.01, 2.78], [6.44, 5.94, 9.83], [1.39, 4.5, 1.28], [7.87, 9.74, 7.76], [5.05, 4.99, 6.12], [3.91, 3.5, 7.66], [7.24, 1.28, 8.83], [10.37, 10.23, 2.28], [0.4, 0.69, 9.22], [1.61, 6.32, 2.88], [2.37, 0.73, 10.77], [0.28, 2.76, 7.76], [7.46, 0.03, 5.56], [6.07, 3.87, 1.36], [0.84, 5.91, 5.02], [6.25, 1.51, 2.22], [2.09, 8.12, 4.47], [1.88, 4.36, 8.6], [8.81, 1.04, 2.17], [4.22, 0.43, 8.51], [3.75, 4.4, 2.35], [4.6, 5.86, 8.4], [1.22, 7.98, 8.44], [9.56, 2.23, 9.52], [9.04, 5.4, 9.7], [0.31, 7.89, 6.26], [1.34, 1.95, 5.17], [8.15, 8.5, 10.3], [9.45, 0.94, 4.4], [3.88, 8.48, 8.43]], "Fe": [[4.36, 8.71, 4.72], [2.52, 9.28, 6.56], [1.59, 0.58, 7.04], [2.63, 2.41, 1.48], [6.37, 7.95, 8.48], [9.12, 8.31, 1.66], [0.31, 5.95, 10.07], [7.66, 4.98, 5.15], [7.95, 1.71, 0.15], [4.48, 7.29, 10.35], [1.08, 8.55, 2.32], [1.05, 2.84, 10.39], [2.24, 10.11, 8.94], [0.11, 5.5, 7.53], [2.48, 6.42, 9.42], [5.89, 10.31, 3.73], [1.68, 4.04, 3.58], [5.97, 3.79, 8.5], [8.98, 10.63, 9.68]], "Zr": [[7.08, 10.28, 1.18], [4.02, 6.2, 4.06], [0.29, 9.06, 10.71], [8.12, 3.35, 3.06], [5.31, 10.2, 6.68], [5.14, 1.67, 10.49], [3.78, 4.41, 10.6], [0.41, 10.19, 4.76], [9.5, 0.93, 7.08], [3.15, 0.26, 4.15], [10.43, 3.59, 5.38], [3.87, 8.73, 1.92], [5.26, 2.89, 4.33], [9.25, 7.52, 8.19], [0.37, 1.83, 2.7], [7.73, 6.06, 1.09], [2.6, 6.34, 6.76], [7.08, 7.89, 5.42], [9.89, 3.83, 0.66], [8.61, 3.91, 7.75]]}}, "density": {"method": "The volume that VASP's r²SCAN gave after the learned potential's quench.", "known_error": "Against 31 measured amorphous metals it was 3% high on average, and its root-mean-square error in a change was 9%.", "g_per_cm3": 7.85}}